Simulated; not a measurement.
{"series": "Crystals of M2(NMe2)8 (NMe2 is C[N-]C)", "what_changes": "the metal M, or the crystal's form", "about": "These values are gathered from the members' own records, and the series may have further members that aren't given here. A pair of members is compared in the methods that have both. The methods disagree on it if two put it in opposite orders, each by more than any stated margin, and it's otherwise too close to tell if one is within that margin. Signs are counted likewise. A percentage is null where the mean size is within the margin. Agreement between methods doesn't show that they're right.", "quantities": [{"quantity": "the static energy of sublimation, in kJ/mol", "methods_and_checks": ["Plane-wave PAW DFT in VASP 6.6.1, at 520 eV, without spin–orbit coupling. rev-vdW-DF2 relaxed the crystal, with its cell and in its starting symmetry unless a mode at Γ proved clearly unstable, and the free molecule. r²SCAN-D4, r²SCAN+rVV10 and, in all but the dearest crystals, PBE0-D4 are single points on those structures. The compound is taken to stay this crystal and to evaporate whole: melting, other crystal forms, the loss of a ligand and decomposition weren't calculated, so a value doesn't show that it can be sublimed. In a check against measurements, rev-vdW-DF2 met our marks for enthalpies and temperatures, but missed our mark for changes between like compounds. They're mostly halides, carbonyls, cyclopentadienyls and β-diketonates, with no amide or alkoxide. Some vibrations, single points and gases' shapes were redone after its first scores. On 69 measured crystals the enthalpy's mean error was 13% in rev-vdW-DF2, 13% in r²SCAN-D4, 19% in r²SCAN+rVV10 and 11% in PBE0-D4, with biases of +8%, +3%, +17% and +3%. Part of that is the measurements', as two of one compound differ by 13% on average, in the 39 that have several. In rev-vdW-DF2 the change between 92 like pairs was off by 14 kJ/mol (81% of its mean size), with the right sign in 40 of the 53 changes of 10 kJ/mol or more. On 29, the kelvins at which a measured pressure is reached were off by 8%, 12%, 8% and 12%, in that order of methods, and the pressures by a mean 1.0, 1.6, 1.0 and 1.7 powers of ten. For the 16 metal-organics, hypothetical packings included, log10 of the calculated pressure over the measured one averaged +1.2, +1.9, +0.1 and +2.4, and 9 M(acac)3's entropies of sublimation were 12 to 20% too high, which r²SCAN+rVV10's high enthalpies offset. Hypothetical packings were off by 24% in 25 enthalpies and 15% in 6 temperatures, in rev-vdW-DF2. The worst temperature, ZrBr4's, was off by -44%."], "members": [{"member": "Zr2(NMe2)8 in C2/c, hypothetical, packed as its analogue in COD 4339768", "note": "Free ZrC8H24N4 (the monomer) has 2 modes under 15 cm⁻¹ in size. Unless it's only a group's turning, such a mode swings too far in the harmonic model, and each may overstate the pressure two to four times.", "rev-vdW-DF2": 144.2, "r²SCAN-D4": 128.4, "r²SCAN+rVV10": 153.8, "PBE0-D4": 112.9}, {"member": "Hf2(NMe2)8 in C2/c, COD 4339768", "note": "Free HfC8H24N4 (the monomer) has 2 modes under 15 cm⁻¹ in size. Unless it's only a group's turning, such a mode swings too far in the harmonic model, and each may overstate the pressure two to four times.", "rev-vdW-DF2": 145.5, "r²SCAN-D4": 128.6, "r²SCAN+rVV10": 155.1, "PBE0-D4": 113.1}], "agreement": {"margin": 2.0, "all methods": {"on_each_member's_sign": {"agree": 2, "disagree": 0}, "on_each_pair's_order": {"agree": 0, "disagree": 0, "too_close_to_tell": 1}}, "r²SCAN-D4 against rev-vdW-DF2": {"on_each_member's_sign": {"agree": 2, "disagree": 0}, "on_each_pair's_order": {"agree": 0, "disagree": 0, "too_close_to_tell": 1}, "mean_difference": -16.3, "mean_absolute_difference_as_percent_of_the_mean_size": 11.3, "mean_absolute_difference_in_changes_between_members_as_percent_of_their_mean_size": null}, "r²SCAN+rVV10 against rev-vdW-DF2": {"on_each_member's_sign": {"agree": 2, "disagree": 0}, "on_each_pair's_order": {"agree": 0, "disagree": 0, "too_close_to_tell": 1}, "mean_difference": 9.6, "mean_absolute_difference_as_percent_of_the_mean_size": 6.6, "mean_absolute_difference_in_changes_between_members_as_percent_of_their_mean_size": null}, "PBE0-D4 against rev-vdW-DF2": {"on_each_member's_sign": {"agree": 2, "disagree": 0}, "on_each_pair's_order": {"agree": 0, "disagree": 0, "too_close_to_tell": 1}, "mean_difference": -31.8, "mean_absolute_difference_as_percent_of_the_mean_size": 22.0, "mean_absolute_difference_in_changes_between_members_as_percent_of_their_mean_size": null}}}, {"quantity": "the temperature at which the crystal's vapour pressure is 133 Pa, in K", "methods_and_checks": ["Plane-wave PAW DFT in VASP 6.6.1, at 520 eV, without spin–orbit coupling. rev-vdW-DF2 relaxed the crystal, with its cell and in its starting symmetry unless a mode at Γ proved clearly unstable, and the free molecule. r²SCAN-D4, r²SCAN+rVV10 and, in all but the dearest crystals, PBE0-D4 are single points on those structures. The compound is taken to stay this crystal and to evaporate whole: melting, other crystal forms, the loss of a ligand and decomposition weren't calculated, so a value doesn't show that it can be sublimed. Every method shares rev-vdW-DF2's harmonic vibrations. The crystal has no thermal expansion or disorder, which overstates the entropy of sublimation and the pressure. The gas is ideal, with one conformer and any mirror image. Above its melting point the real pressure is the liquid's, which is lower. In a check against measurements, rev-vdW-DF2 met our marks for enthalpies and temperatures, but missed our mark for changes between like compounds. They're mostly halides, carbonyls, cyclopentadienyls and β-diketonates, with no amide or alkoxide. Some vibrations, single points and gases' shapes were redone after its first scores. On 69 measured crystals the enthalpy's mean error was 13% in rev-vdW-DF2, 13% in r²SCAN-D4, 19% in r²SCAN+rVV10 and 11% in PBE0-D4, with biases of +8%, +3%, +17% and +3%. Part of that is the measurements', as two of one compound differ by 13% on average, in the 39 that have several. In rev-vdW-DF2 the change between 92 like pairs was off by 14 kJ/mol (81% of its mean size), with the right sign in 40 of the 53 changes of 10 kJ/mol or more. On 29, the kelvins at which a measured pressure is reached were off by 8%, 12%, 8% and 12%, in that order of methods, and the pressures by a mean 1.0, 1.6, 1.0 and 1.7 powers of ten. For the 16 metal-organics, hypothetical packings included, log10 of the calculated pressure over the measured one averaged +1.2, +1.9, +0.1 and +2.4, and 9 M(acac)3's entropies of sublimation were 12 to 20% too high, which r²SCAN+rVV10's high enthalpies offset. Hypothetical packings were off by 24% in 25 enthalpies and 15% in 6 temperatures, in rev-vdW-DF2. The worst temperature, ZrBr4's, was off by -44%."], "members": [{"member": "Zr2(NMe2)8 in C2/c, hypothetical, packed as its analogue in COD 4339768", "note": "Free ZrC8H24N4 (the monomer) has 2 modes under 15 cm⁻¹ in size. Unless it's only a group's turning, such a mode swings too far in the harmonic model, and each may overstate the pressure two to four times.", "rev-vdW-DF2": 288.0, "r²SCAN-D4": 269.0, "r²SCAN+rVV10": 330.0, "PBE0-D4": 211.0}, {"member": "Hf2(NMe2)8 in C2/c, COD 4339768", "note": "Free HfC8H24N4 (the monomer) has 2 modes under 15 cm⁻¹ in size. Unless it's only a group's turning, such a mode swings too far in the harmonic model, and each may overstate the pressure two to four times.", "rev-vdW-DF2": 281.0, "r²SCAN-D4": 261.0, "r²SCAN+rVV10": 320.0, "PBE0-D4": 219.0}], "agreement": {"margin": 5.0, "all methods": {"on_each_member's_sign": {"agree": 2, "disagree": 0}, "on_each_pair's_order": {"agree": 0, "disagree": 1}}, "r²SCAN-D4 against rev-vdW-DF2": {"on_each_member's_sign": {"agree": 2, "disagree": 0}, "on_each_pair's_order": {"agree": 1, "disagree": 0}, "mean_difference": -19.5, "mean_absolute_difference_as_percent_of_the_mean_size": 6.9, "mean_absolute_difference_in_changes_between_members_as_percent_of_their_mean_size": 14.3}, "r²SCAN+rVV10 against rev-vdW-DF2": {"on_each_member's_sign": {"agree": 2, "disagree": 0}, "on_each_pair's_order": {"agree": 1, "disagree": 0}, "mean_difference": 40.5, "mean_absolute_difference_as_percent_of_the_mean_size": 14.2, "mean_absolute_difference_in_changes_between_members_as_percent_of_their_mean_size": 42.9}, "PBE0-D4 against rev-vdW-DF2": {"on_each_member's_sign": {"agree": 2, "disagree": 0}, "on_each_pair's_order": {"agree": 0, "disagree": 1}, "mean_difference": -69.5, "mean_absolute_difference_as_percent_of_the_mean_size": 24.4, "mean_absolute_difference_in_changes_between_members_as_percent_of_their_mean_size": 214.3}}}]}